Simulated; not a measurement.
{"formula": "Cs2ReBr5Cl", "space_group": "I4mm", "property": "magnetic ordering temperature, exchange couplings and magnons", "method": {"name": "r²SCAN+rVV10 fit to collinear orders' energies, with a classical Monte Carlo", "program": "The DFT code and UppASD 6.0.2", "known_error": "On insulators in our tests, it came within a quarter of the measured ordering temperature for 8 of 17, and was mostly too high."}, "notes": ["The couplings are from the energies of collinear orders, with the relaxed crystal held. 10 runs were made, in cells of up to 36 atoms. The k-meshes have 9 to 27 points.", "The Curie–Weiss temperature is much rougher than an ordering temperature, and can have the wrong sign where couplings compete.", "A coupling's neighbours are the number of such pairs that an atom of its first site has, on average.", "With the same couplings, quantum spins S would have mean-field and Curie–Weiss temperatures (S + 1)/S times as large as these classical ones.", "The values leave out spin–orbit coupling.", "The remaining notes are on the crystal's structure and ground state.", "Without a U, the gap in r²SCAN+rVV10 of a compound with moments on an open d shell can be several times too narrow.", "With spin–orbit coupling a gap in r²SCAN+rVV10 is usually too narrow, so it needn't be nearer the real one than the gap without.", "The magnetic orders were compared without spin–orbit coupling, which is strong on Re, and can change which is lowest.", "r²SCAN+rVV10 can choose the wrong magnetic order, or give one to a crystal that really has none."], "caution": "Some of these results are doubtful; see the notes after them.", "structure": {"cell": {"a": 7.463, "c": 10.616}, "sites": [["Cs", "4b", 0, 0.5, 0], ["Re", "2a", 0, 0, 0.2508], ["Br", "2a", 0, 0, 0.0131], ["Br", "8c", 0.2392, 0.2392, 0.2503], ["Cl", "2a", 0, 0, 0.474]], "relaxed_in": "r²SCAN+rVV10", "starting_structure": "a calculated one from the Alexandria database"}, "values": {"neel_temperature_K": 9.5, "mean_field_temperature_K": 24, "curie_weiss_temperature_K": -60, "model_keeps_the_order": true, "magnon_bandwidth_meV": 7.2, "fastest_magnon_speed_km_per_s": 5.8, "mean_spins_with_what_they_induce_μB": {"Re": 3.0}, "chief_couplings": [{"pair": "Re–Re", "distance_Å": 7.46, "neighbours": 4, "spins": "opposed", "J_meV": -1.57}, {"pair": "Re–Re", "distance_Å": 7.48, "neighbours": 8, "spins": "half opposed", "J_meV": -1.14}]}, "ground_state": {"method": "r²SCAN+rVV10", "program": "dft", "energy_above_hull_meV_per_atom": 3, "magnetic_order": "antiferromagnetic"}, "notes_on_the_results": {"notes": ["They are fitted to E = −Σ J e·e over pairs of unit vectors, so a positive J favours parallel spins. There are 2 couplings, out to 7.5 Å, which take in those of longer bonds. The fit misses the energies by 0.03 meV per spin, where those energies span 11 meV per spin.", "All of one atom's couplings add up to: Re +6.28 meV. In such a sum each counts as positive where it favours this order. In the model, parallel spins lie 11 meV per spin above this order, with the structure held.", "In the model this order is stable against every small turn, so no spiral, canting or other order lies lower.", "In one direction its order has next to no stiffness, since its layers or chains are hardly coupled or since couplings cancel, and a lone layer or chain of such spins never quite orders. So the Monte Carlo's figure is only an estimate: the temperature at which the order spreads across the finite sample that was simulated, or across one of its layers. Whether and where the real crystal orders would depend on its anisotropy and on quantum fluctuations, which are left out. Couplings that oppose this order cancel 42% of those that favour it. The Monte Carlo's figure is sensitive to errors in that share.", "The magnons are from linear spin-wave theory without anisotropy. The long waves' speed in the slowest direction couldn't be settled."]}, "run_times": {"this_property": ["r²SCAN+rVV10 single point, 8 runs (spin-polarised): from 8 s (18 atoms, 3×3×3 k-mesh) to 43 s (36 atoms, 12 k-points) on 16 vCPUs (Intel Xeon), summing to 2.9 min.", "r²SCAN+rVV10 single point, 2 runs (18 atoms, 3×3×3 k-mesh, spin-polarised): 30 to 36 s each on 4 vCPUs (Intel Xeon).", "UppASD, classical Heisenberg Monte Carlo temperature scan with the model's ground state and spin waves (2 spins and 12 couplings per cell, supercells of some thousands of spins): 25 s on 16 vCPUs (AMD EPYC).", "Together these used 57 vCPU-minutes."]}}